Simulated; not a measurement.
{"formula": "BaCoIrAs2", "space_group": "I-4m2", "property": "electric field gradients and quadrupole couplings", "method": {"name": "r²SCAN", "program": "dft", "known_error": "These runs use the DFT code's usual PAW data, as the ground state did."}, "notes": ["The gradients are for atoms at rest. Vzz is the tensor's principal value of largest size. A coupling is the size of eQVzz/h, for the isotope's tabulated quadrupole moment Q (Stone, IAEA, INDC(NDS)-0833, 2021).", "Spin–orbit coupling is left out, which can move the gradients at and beside Ir. In our tests it moved some heavy elements' by next to nothing, and Bi's in Bi₂Se₃ by over half.", "The gradients are those of the magnetic state, whose order, uneven filling of the orbitals or slight distortion can give a site a gradient or an asymmetry that the structure's symmetry forbids. Where it makes a site's atoms differ, the largest is given. An NQR line leaves out the hyperfine field of that order, which would split it.", "The remaining notes are on the crystal's structure and ground state.", "r²SCAN puts the magnetic metals Cr, Fe and Co too low in energy beside many of their compounds, so one that has been made can seem unstable, most of all where that element is among its competing phases.", "r²SCAN can give a metal moments that are too large, or that the real one lacks, and can choose the wrong order."], "caution": "Some of these results are doubtful; see the notes after them.", "values": {"sites": {"Ba": {"Vzz_1e21_V_per_m2": -7.91, "asymmetry": 0.01, "isotope": "137Ba", "quadrupole_coupling_size_MHz": 45.1, "highest_NQR_line_MHz": 22.6}, "Co": {"Vzz_1e21_V_per_m2": 0.34, "asymmetry": 0.17, "isotope": "59Co", "quadrupole_coupling_size_MHz": 3.49, "highest_NQR_line_MHz": 0.745}, "Ir": {"Vzz_1e21_V_per_m2": 7.93, "asymmetry": 0.01, "Vzz_axis": "along c", "isotope": "191Ir", "quadrupole_coupling_size_MHz": 156, "highest_NQR_line_MHz": 78.2}, "As": {"Vzz_1e21_V_per_m2": -1.14, "asymmetry": 0.67, "isotope": "75As", "quadrupole_coupling_size_MHz": 8.55, "highest_NQR_line_MHz": 4.58}}}, "structure": {"cell": {"a": 4.088, "c": 12.569}, "sites": [["Ba", "2a", 0, 0, 0], ["Co", "2c", 0, 0.5, 0.25], ["Ir", "2d", 0, 0.5, 0.75], ["As", "4e", 0, 0, 0.3506]], "relaxed_in": "r²SCAN", "starting_structure": "a calculated one from the Alexandria database"}, "ground_state": {"method": "r²SCAN", "program": "dft", "energy_above_hull_meV_per_atom": 22, "magnetic_order": "antiferromagnetic"}, "notes_on_the_results": {"notes": ["By Löwdin's projections in the DFT code, Ir's d orbitals hold 8.12 electrons, and dxy + dx²−y² − (dxz + dyz)/2 − dz² is −0.17, with z along the axis of Vzz. These counts move charge from anions to cations, so they compare only between sites with like neighbours, and to about 0.03 electron. A positive imbalance makes Vzz more positive, but uneven p orbitals, which aren't counted, often outweigh it.", "The gradient at Ir is less sure than the known error says.", "At Ba, Co and As, a coarser mesh of k-points may change the gradient by up to a quarter, or by 0.04 × 10²¹ V/m² where it is small."]}, "run_times": {"this_property": ["r²SCAN single point with electric field gradients, 3 runs (10 atoms, 1,890 k-points, spin-polarised): 4.3 to 5.8 min each on 16 vCPUs (Intel Xeon), summing to 16 min.", "r²SCAN search for the lowest filling of the orbitals with electric field gradients (10 atoms, 1,890 k-points, spin-polarised): 5.3 min on 16 vCPUs (Intel Xeon).", "r²SCAN single point with electric field gradients on a coarser k-mesh as a check, 3 runs (10 atoms, 900 k-points, spin-polarised): 59 s to 3.8 min each on 16 vCPUs (Intel Xeon), summing to 6.3 min.", "r²SCAN search for the lowest filling of the orbitals with electric field gradients on a coarser k-mesh as a check (10 atoms, 900 k-points, spin-polarised): 1.7 min on 16 vCPUs (Intel Xeon).", "r²SCAN single point (10 atoms, 432 k-points, spin-polarised): 66 s on 16 vCPUs (AMD EPYC).", "Together these used 8.0 vCPU-hours."]}}